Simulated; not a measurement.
{"formula": "Zn4V2O9", "space_group": "P-3c1", "property": "band gap", "method": {"name": "HSE06, without phonons or spin–orbit coupling, but for the values that name the coupling", "program": "dft", "known_error": "In our tests on 25 oxides of early transition metals to which it gave 2 to 4 eV, HSE06 missed the measured gap, mostly an edge of absorption, by 0.4 eV on average, and was usually too wide."}, "caution": "The crystal's structure or ground state is in some doubt; see the notes after the results.", "values": {"band_gap_eV": 2.84, "gap_type": "direct", "valence_top_at": "Γ", "conduction_bottom_at": "Γ", "least_direct_gap_eV": 2.84, "band_gap_with_spin_orbit_eV": 2.83}, "structure": {"cell": {"a": 5.062, "c": 13.608}, "sites": [["Zn", "4d", "1/3", "2/3", 0.0181], ["Zn", "4d", "1/3", "2/3", 0.2943], ["V", "4c", 0, 0, 0.1413], ["O", "6f", 0.2783, 0, 0.25], ["O", "12g", 0.0206, 0.3244, 0.914]], "relaxed_in": "r²SCAN", "starting_structure": "a calculated one from the Alexandria database"}, "ground_state": {"method": "r²SCAN", "program": "dft", "energy_above_hull_meV_per_atom": 62, "band_gap_eV": 1.64, "magnetic_order": "none"}, "notes_on_the_results": {"notes": ["The gap with spin–orbit coupling is HSE06's, less the 0.01 eV that the coupling takes from the gap in r²SCAN on this structure.", "The remaining notes are on the crystal's structure and ground state.", "Another structure of this formula, a measured one (COD 2002364) in space group P2_1, lies 54 meV per atom below the crystal."]}, "run_times": {"this_property": ["HSE06 single point with band energies (30 atoms, 36 k-points, bands at 5 k-points): 50 s on 16 vCPUs (AMD EPYC).", "r²SCAN+SOC single point with band energies (30 atoms, 36 k-points, with a search for the band edges over many further k-points): 22 s on 16 vCPUs (AMD EPYC).", "Together these used 19 vCPU-minutes.", "Of these, the runs added for a study of the band edges with spin–orbit coupling (methods run: r²SCAN+SOC) used 5.9 vCPU-minutes.", "A calculation may also rest on runs that weren't added for it."]}}